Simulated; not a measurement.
{"formula": "SrCu2O3", "space_group": "Cmmm", "property": "lattice thermal conductivity", "of": {"temperature_K": 300}, "method": {"name": "the phonons' Boltzmann equation with three-phonon, four-phonon and isotope scattering but none by spins, and wave-like tunnelling between branches, on forces from r²SCAN", "program": "The DFT code, phono3py 4.13 and FourPhonon 1.3, with our own scripts for the force constants", "known_error": "In our test of r²SCAN near 300 K on 44 crystals that are bonded in three dimensions, it lay typically 13% above single crystals' measured values and 50% above polycrystals', and one in ten was off by a factor of 2. None of those was a metal or a magnet, or held hydrogen."}, "notes": ["The conductivity is a mean over directions, for the perfect lattice as it is at 0 K, whether or not that survives to this temperature.", "The force constants were fitted to the forces in 40 randomly displaced supercells, with Born charges found by perturbation theory with PBEsol+U, on the crystal as relaxed in that, with a U of 7 eV on Cu.", "The strongest bonds set the cubic forces' share, which says little of a loosely held atom.", "The carriers' medians are weighted by the heat that each mode carries, and that of the free path needn't be the product of the other two. These medians follow whichever modes still carry the heat, so more scattering can raise them.", "The carriers' speed along a direction is only its part that way, and the figures that name no direction are of the mean.", "Branches are counted from the lowest at each wavevector.", "The phonons' mesh has 1,950 wavevectors, and a listed mode's share of the heat is that of all its equivalent wavevectors together. The modes nearest Γ also stand for the longer waves that the mesh misses, so their shares, and those of the lowest frequencies, depend on the mesh.", "Tunnelling between branches is in the conductivity, and is left out of the shares of the heat and of the medians.", "The grains' walls are taken to scatter every phonon. The values by axis within one grain have the bulk crystal's tunnelling.", "An element's sites are numbered in the order in which the structure lists them.", "The heat capacity and the diffusivity too are the vibrations' alone.", "Wavevectors q are in the reciprocal axes of the conventional cell. After ≡ comes the shortest equivalent one.", "The remaining notes are on the crystal's structure and ground state.", "The measured crystal that matches it was made under high pressure, and may be only metastable at normal pressure.", "r²SCAN can choose the wrong magnetic order, or give one to a crystal that really has none."], "caution": "The crystal's structure or ground state is in some doubt; see the notes after the results.", "structure": {"cell": {"a": 3.919, "b": 11.526, "c": 3.505}, "sites": [["Sr", "2a", 0, 0, 0], ["Cu", "4j", 0, 0.3347, 0.5], ["O", "2c", 0.5, 0, 0.5], ["O", "4j", 0, 0.1703, 0.5]], "relaxed_in": "r²SCAN", "starting_structure": "a calculated one from the Materials Project"}, "values": {"conductivity_W_per_m_K": 8.3, "conductivity_by_axis_W_per_m_K": {"a": 12, "b": 8.4, "c": 4.2}, "isotopically_pure_conductivity_W_per_m_K": 8.4, "conductivity_in_100_nm_grains_W_per_m_K": 5.8, "conductivity_by_axis_within_one_100_nm_grain_W_per_m_K": {"a": 9.0, "b": 5.3, "c": 3.1}, "frequency_below_which_heat_is_carried_in_100_nm_grains_cm-1": {"50%": 102, "90%": 269}, "percent_of_heat_by_the_lowest_three_branches_in_100_nm_grains": 58, "lattice_thermal_diffusivity_mm2_per_s": 3.2, "isochoric_heat_capacity_MJ_per_m3_K": 2.62, "heat_carriers": {"median_free_path_nm": 20, "median_speed_km_per_s": 3.2, "median_lifetime_ps": 6.2, "percent_of_heat_capacity_that_carries_half_the_heat": 1.6}, "heat_carriers_along_the_best_direction": {"median_speed_km_per_s": 2.8, "median_lifetime_ps": 4.9, "percent_of_heat_capacity_that_carries_half_the_heat": 1.7}, "heat_carriers_along_the_worst_direction": {"median_speed_km_per_s": 2.0, "median_lifetime_ps": 6.9, "percent_of_heat_capacity_that_carries_half_the_heat": 0.82}, "frequency_below_which_heat_is_carried_cm-1": {"50%": 76, "90%": 243}, "percent_of_heat_by_frequency_cm-1": {"0 to 50": 30, "50 to 100": 32, "100 to 150": 13, "150 to 200": 8, "200 to 250": 7, "250 to 300": 5, "over 300": 5}, "percent_of_heat_by_branch": {"1": 19, "2": 29, "3": 23, "4": 4, "5": 2, "6": 3, "7 to 18": 20}, "modes_that_carry_the_most_heat": [{"branch": 2, "at": "q = (0, 1/5, 0)", "equivalent_wavevectors": 2, "frequency_cm-1": 25, "speed_km_per_s": 4.3, "lifetime_ps": 240, "percent_of_heat": 5.0}, {"branch": 2, "at": "q = (1/13, 0, 0)", "equivalent_wavevectors": 2, "frequency_cm-1": 28, "speed_km_per_s": 4.3, "lifetime_ps": 180, "percent_of_heat": 4.3}, {"branch": 2, "at": "q = (1/13, 0, 1/15)", "equivalent_wavevectors": 4, "frequency_cm-1": 30, "speed_km_per_s": 4.0, "lifetime_ps": 73, "percent_of_heat": 2.6}, {"branch": 3, "at": "q = (1/13, 1/5, 1/15)", "equivalent_wavevectors": 8, "frequency_cm-1": 67, "speed_km_per_s": 6.9, "lifetime_ps": 13, "percent_of_heat": 2.5}, {"branch": 3, "at": "q = (1/13, 1/5, 0)", "equivalent_wavevectors": 4, "frequency_cm-1": 66, "speed_km_per_s": 7.2, "lifetime_ps": 20, "percent_of_heat": 2.3}, {"branch": 3, "at": "q = (0, 1/5, 1/15)", "equivalent_wavevectors": 4, "frequency_cm-1": 45, "speed_km_per_s": 6.6, "lifetime_ps": 19, "percent_of_heat": 1.7}, {"branch": 2, "at": "q = (0, 1/5, 1/15)", "equivalent_wavevectors": 4, "frequency_cm-1": 29, "speed_km_per_s": 3.9, "lifetime_ps": 46, "percent_of_heat": 1.4}, {"branch": 3, "at": "q = (0, 1/5, 0)", "equivalent_wavevectors": 2, "frequency_cm-1": 43, "speed_km_per_s": 7.3, "lifetime_ps": 24, "percent_of_heat": 1.4}], "heat_capacity_weighted_anharmonic_linewidth_percent_of_frequency": 2.3, "cubic_forces_at_classical_thermal_displacements_percent_of_harmonic": 20, "four_phonon_percent_of_heat_carrying_phonons_scattering": 6, "tunnelling_percent_of_conductivity": 4}, "ground_state": {"method": "r²SCAN", "program": "dft", "energy_above_hull_meV_per_atom": 8, "magnetic_order": "antiferromagnetic"}, "notes_on_the_results": {"notes": ["The forces are those of the antiferromagnetic state that was calculated, at 0 K. Its spins then have less symmetry than the crystal, so the fit averages the force constants over their domains, and misses the harmonic forces by 2.3%. Heat that the spins carry is left out, and so is their scattering of phonons. That scattering would lower the lattice's part, above all where the spins are disordered. In our test at 300 K, MnF₂, MnO and MnTe, and NiO and Fe₂O₃ with a U, came out at 0.7 to 1.4 times their measured conductivities, but Cr₂O₃ at 3.4 times.", "The conductivity would be 7% higher without four-phonon scattering, and 1% lower in the relaxation-time approximation.", "Our own correction for the longest sound waves, which phono3py's mesh samples poorly, gives 11% of the conductivity.", "Tunnelling isn't calculated again for the mean values without four-phonon scattering, with one isotope of each element and in grains, but is held at 0.29 W/(m K).", "By the fitted force constants, the lowest optical mode at Γ is 125 cm⁻¹, moving the atoms mostly along c, with 40% of its kinetic energy on Sr, 38% on O (20% on O1 and 17% on O2) and 23% on Cu; and the lowest mode of the waves that double the cell, at the zone-boundary point q = (1, 0, 0) ≡ (0, 1, 0), is 34 cm⁻¹, moving the atoms mostly along c, with 43% of its kinetic energy on Sr, 34% on Cu and 23% on O (17% on O1). Under 40 cm⁻¹ the fit can be off by tens of cm⁻¹, and can hide a weak instability.", "A separate calculation of its harmonic spectrum, by frozen waves, found no imaginary mode at its own wavevectors.", "The remaining notes are on the crystal's structure and ground state.", "The crystal's relaxation began in space group Pmmn with 12 atoms in the primitive cell, and ended within 0.03 Å of the higher symmetry of space group Cmmm.", "Without a U, the gap in r²SCAN of a compound with moments on an open d shell can be several times too narrow."]}, "run_times": {"this_property": ["Drawing of randomly displaced supercells: 2 s on 4 vCPUs (AMD EPYC).", "r²SCAN single point, 44 runs (spin-polarised): from 39 s (72 atoms, 12 k-points) to 1.9 min (96 atoms, 12 k-points) on 16 vCPUs (AMD EPYC), summing to 52 min.", "PBEsol+U single point, 4 runs (24 atoms, spin-polarised): from 10 s (16 k-points, light settings) to 16 s (30 k-points) on 4 vCPUs (AMD EPYC), summing to 50 s.", "PBEsol+U search for the lowest filling of the orbitals, 2 runs (24 atoms, spin-polarised, light settings): 9 s (12 k-points) and 17 s (8 k-points) on 4 vCPUs (AMD EPYC).", "PBEsol+U relaxation, 2 runs (24 atoms, spin-polarised): 19 s (112 k-points, 2 steps) and 21 s (30 k-points, 7 steps) on 16 vCPUs (AMD EPYC).", "PBEsol+U single point with band energies, 5 runs (24 atoms, 112 k-points, spin-polarised): from 16 s (bands at 27 k-points) to 34 s (bands at 84 k-points) on 16 vCPUs (AMD EPYC), summing to 2.3 min.", "PBEsol+U DFPT permittivity and Born charges with their ground state (24 atoms, 72 k-points, 480-point k-mesh for the field's response in a reduced basis, spin-polarised): 16 min on 32 vCPUs (Intel Xeon).", "phono3py and FourPhonon, phonon Boltzmann transport with three-phonon scattering and randomly sampled four-phonon processes, after a fit of force constants to given forces (6 atoms, 1,950 three-phonon q-points): 4.8 min on 16 vCPUs (AMD EPYC).", "Together these used 25 vCPU-hours."]}}